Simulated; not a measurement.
{"formula": "Y3Mg2VS8", "space_group": "R-3m", "property": "magnetic ground state among collinear orders", "method": {"name": "r²SCAN", "program": "dft", "known_error": "On insulators without a U in our tests, it told rightly whether a magnet has a net moment or is an antiferromagnet in 124 of 135, missed measured ordered moments by 0.4 μB on average, and gave an order to 9 of 22 that really have none. Its competing phases and elements may have used any of our builds. Put on one zero, their energies agreed within 0.13 meV per atom in nine of ten, but about one magnetic run in fifty ended in another state."}, "notes": ["The moments are spins alone, and a site's is that within a sphere whose radius is about 0.4 of its atom's shortest bond."], "caution": "Some of these results are doubtful; see the notes after them.", "structure": {"cell": {"a": 7.77, "c": 18.723}, "sites": [["Y", "9d", 0.5, 0, 0.5], ["Mg", "6c", 0, 0, 0.3749], ["V", "3a", 0, 0, 0], ["S", "6c", 0, 0, 0.2457], ["S", "18h", 0.1541, 0.8459, 0.0778]], "relaxed_in": "r²SCAN", "starting_structure": "a calculated one from the Materials Project"}, "values": {"magnetic_order": "antiferromagnetic", "kind_of_order_is_decided_in_this_method": true, "net_moment_μB_per_formula_unit": 0.0, "site_moments_μB": {"V": [1.79, -1.79]}, "list_of_orders_from_another_structure_or_filling": [{"order": "the ground state's order (spins opposed in 2/3 of the V–V pairs at 7.68 Å)", "energy_meV_per_magnetic_atom": -155}, {"order": "spins opposed in 1/3 of the V–V pairs at 7.68 Å", "energy_meV_per_magnetic_atom": -151}, {"order": "parallel spins", "energy_meV_per_magnetic_atom": 0}, {"order": "spins opposed in all of the V–V pairs at 7.68 Å", "energy_meV_per_magnetic_atom": 34}]}, "ground_state": {"method": "r²SCAN", "program": "dft", "energy_above_hull_meV_per_atom": 58}, "notes_on_the_results": {"notes": ["By their coarse meshes of k-points, the list's energies can be several meV off.", "Spins are opposed in 2/3 of the V–V pairs at 7.69 Å and in 2/3 at 7.77 Å. The spins form alternating (012) layers, 5.5 Å apart. With its spins parallel, the net moment is 2.00 μB per formula unit, which counts the spin outside the spheres too.", "This is the lowest state found from seven collinear starts. The list's distances and energies, per V, are from rougher runs with fewer k-points, on the structure to which parallel spins first relaxed. With the two compared states relaxed and with the full k-points, this state lies 2.0 meV per V below parallel spins. The list leaves out the state without moments, which lies at +1201. In the list, the states at 0 and +34 are metals.", "Parallel spins gain 156 meV per V on leaving the crystal's symmetry, under which the electrons share a degenerate level's orbitals equally. That comes from filling some of those orbitals rather than others, together with the distortion, and mostly from the filling if the atoms hardly move. The comparison of the orders allows for it.", "In its magnetic order, a distortion strains the crystal by up to 0.3% and shifts atoms by up to 0.02 Å, which is averaged out in the structure that is given. Before that averaging, V has 6 S (4 at 2.52 and 2 at 2.56 Å).", "The list is from before parallel spins gained 156 meV per V, so its differences hold much of that gain, and aren't couplings of the spins.", "Without a U, the gap in r²SCAN of a compound with moments on an open d shell can be several times too narrow."]}}